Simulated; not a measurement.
{"molecule": "SrO", "what": "The cross section and rate for the ionisation of strontium monoxide by electrons, with its polarisability, in the gas", "formula": "OSr", "about": "Each species is calculated as one molecule in vacuum, in its lowest form found. Molecules are chosen to fill series, and some have never been made.", "series": ["The ions of MO, in the gas"], "method": {"structure": "The lowest form found of the neutral, a singlet, from starts that the learned potential OrbMol-v2 proposed. It was relaxed in ωB97X-D3(BJ), in PySCF.", "cross_section": "The binary-encounter-Bethe (BEB) model of Kim and Rudd (Phys. Rev. A 50, 3954), a formula with no fitted constant, on the binding and kinetic energies of Hartree–Fock orbitals from PySCF 2.15.1. Those are in def2-TZVP. The level with the largest share (96%) of the orbital that ωB97X-D3(BJ)'s ion lacks is moved to ωB97M-V's vertical ionisation energy, as is any that lies above that, and the others keep Hartree–Fock's energies, which are often too deep. The rates depend strongly on those levels, so they're rougher than the peak. It's the total over all the ions that a collision gives, but leaves out excitation followed by autoionisation. Orbitals of like energies are listed together. Atoms beyond Ne have that basis uncontracted, and SBKJC core potentials, after Huo and Kim (Chem. Phys. Lett. 319, 576). Ionisation from those cores is left out.", "on_G₀W₀'s_levels": "The same sum, on ωB97X-D3(BJ)'s orbitals in that basis, with their binding energies from PySCF's G₀W₀ (density-fitted, by analytic continuation), and with no level moved. Each estimates a band of the photoelectron spectrum, without spin–orbit coupling, though beyond about 20 eV a real band often breaks up into satellites. Levels that DFT puts deeper than 40 eV only keep DFT's energies, and are marked so. A level's make-up is Löwdin's, in the free atoms' orbitals.", "dipole_and_polarisability": "ωB97M-V without its VV10 term, in PySCF, with all electrons in x2c-TZVPPall and diffuse functions. The polarisability is the electronic part alone, from the dipole in small static fields."}, "checks_against_measurements": ["On 13 measured peak cross sections of main-group molecules (etchants, CO2 and halides of Si, Ga, Ge and Sn), BEB on Hartree–Fock's levels is off by a mean of 1.54 Å² (20.6%), and it misses the limits that were set beforehand (20% in values, 50% in their differences, and 85% of those with the right sign). Its mean signed error is -9.8%, and its largest is 3.71 Å². Its differences between related molecules are 38% off, and 10 of the 11 that are clearly not zero have the right sign. On those 13, BEB on G₀W₀'s levels is off by 22.7%, and misses the limits too. On 7 more (alcohols, oxides of nitrogen and C2H2), which are too few to judge, the two are off by 12.5% and 20.6%, or 16.1% and 19.5% with a rough value for SiMe4.", "The rates, and the cross sections away from the peak, aren't checked.", "On 240 measured photoelectron bands up to 20 eV, of 50 small closed-shell molecules with no metal (matched in order), G₀W₀ is off by a mean of 0.24 eV (1.6%) and at most 1.0 eV, which passes the limit of 3% that was set beforehand. On 58 measured first bands of closed shells, many with heavy atoms, G₀W₀ is off by a mean of 0.15 eV (1.3%) and at most 0.5 eV, which passes the limit of 3% that was set beforehand. Radicals' aren't checked.", "On 16 measured polarisabilities (of hydrides, halides, three metallocenes and OsO4), ωB97M-V is off by a mean of 0.31 Å³ (3.6%), which passes the limit of 6% that was set beforehand, as do its trends. It had no case like this one, so this counts as unchecked."], "vertical_ionisation_energy_eV": {"ωB97M-V": 6.33, "PBE0-D3(BJ)": 6.44, "r²SCAN-D4": 6.53, "B2GP-PLYP-D3(BJ)": 6.65, "CCSD(T)": 6.55}, "Hartree–Fock_orbitals_[binding_eV,kinetic_eV,electrons]": [[6.9, 47.8, 4], [7.2, 56.6, 2, "moved to the ionisation energy"], [26.6, 78.4, 2], [553.4, 794.7, 2]], "BEB_cross_section_Å²": {"8 eV": 0.959, "10 eV": 2.41, "12 eV": 3.63, "15 eV": 5.04, "20 eV": 6.59, "30 eV": 8.12, "50 eV": 8.91, "70 eV": 8.73, "100 eV": 8.06, "200 eV": 6.04, "500 eV": 3.41, "1000 eV": 2.03}, "its_peak": {"eV": 52, "Å²": 8.92}, "BEB_rate_coefficient_for_Maxwellian_electrons_m³_per_s": {"kT = 2 eV": {"value": 2.5e-15, "with_the_methods'_highest_and_lowest_ionisation_energies": [2.3e-15, 2.5e-15]}, "kT = 3 eV": {"value": 1e-14, "with_the_methods'_highest_and_lowest_ionisation_energies": [9.4e-15, 1e-14]}, "kT = 5 eV": {"value": 3.5e-14, "with_the_methods'_highest_and_lowest_ionisation_energies": [3.3e-14, 3.5e-14]}, "kT = 10 eV": {"value": 1.1e-13, "with_the_methods'_highest_and_lowest_ionisation_energies": [1e-13, 1.1e-13]}}, "on_G₀W₀'s_levels": {"G₀W₀_levels_[binding_eV,kinetic_eV,electrons,make-up]": [[6.0, 55.8, 2, "83% O 2p"], [6.2, 49.8, 4, "91% O 2p"], [21.6, 80.1, 2, "96% O 2s"], [517.5, 794.0, 2, "100% O 1s", "DFT's"]], "BEB_cross_section_Å²": {"8 eV": 1.67, "10 eV": 3.32, "12 eV": 4.65, "15 eV": 6.16, "20 eV": 7.79, "30 eV": 9.43, "50 eV": 10.2, "70 eV": 9.92, "100 eV": 9.12, "200 eV": 6.8, "500 eV": 3.82, "1000 eV": 2.27}, "its_peak": {"eV": 50, "Å²": 10.2}, "BEB_rate_coefficient_for_Maxwellian_electrons_m³_per_s": {"kT = 2 eV": 3.6e-15, "kT = 3 eV": 1.4e-14, "kT = 5 eV": 4.4e-14, "kT = 10 eV": 1.3e-13}, "agreement": "Its first level, at 5.96 eV, is 6% below ωB97M-V's vertical ionisation energy. Its peak is 14% above that on Hartree–Fock's levels, and its rate at kT = 3 eV is 36% above theirs."}, "in_ωB97M-V": {"dipole_moment_D": 9.81, "mean_polarisability_Å³": 7.07}, "atoms_in_ωB97X-D3(BJ)_Å": "Sr 0.000 0.000 0.000; O -1.488 0.499 1.091", "run_times": ["ωB97X-D3(BJ) relaxations of a neutral species, with its vibrations, and its single points in four functionals and with spin–orbit coupling, and its ions at that structure, its Hartree–Fock orbitals and its dipole in small fields, in PySCF (2 atoms): 77 s on 4 vCPUs (AMD EPYC).", "ωB97X-D3(BJ) single points of a neutral and its cation, with the neutral's Hartree–Fock orbitals and G0W0 levels, in PySCF (2 atoms): 8 s on 4 vCPUs (AMD EPYC)."]}